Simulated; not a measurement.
{"subject": "Diffusion of Zr along the Σ27 (115)[1-10] symmetric tilt boundary of Cu (fcc)", "series": ["Solutes and the host's own atoms diffusing along the Σ27 (115)[1-10] symmetric tilt boundary of Cu (fcc), in which the moving element changes", "Diffusion of Zr along grain boundaries of Cu (fcc), in which the boundary changes", "Diffusion of Zr along the Σ27 (115)[1-10] symmetric tilt boundary of metals, in which the host changes"], "method": "Plane-wave PAW r²SCAN, at a cutoff of 450 eV, with no spin–orbit coupling, zero-point energy, tunnelling or entropy. The periodic cell has 216 sites and one defect, 7.6 Å from its images. Its size is fixed, as are the atoms at its second boundary, 12.5 Å away. The perfect crystal's cell has 108 sites, and meshes that are about as dense. A learned potential proposed the defect's forms and the hops between them, some of several atoms at once, within about 4.5 Å of the boundary. An optimiser of ours then relaxed on r²SCAN's forces the forms that might be lowest, and the forms and saddles of the lowest routes, aiming at 0.03 eV/Å, on 3 k-points and with a Gaussian smearing of 0.25 eV. Those runs had no spin. It passed by those of the host's hops that the potential, corrected by the case's DFT results, put about 0.3 eV or more under their route's top. For some lesser hop it found only a path that stays under the route's top, and no saddle. Hops in which atoms pass from site to site in a ring round the cell were left out. Each relaxed hop was traced from end to end, in steps that move no atom by more than about 1 Å, so a short one may have no points but its ends and its top. No frequencies were calculated. Each energy is a single point on 24 k-points, with a search for lower electronic states, extrapolated from a smearing of 0.15 eV. There the program solves a few k-points and interpolates to the rest, and the search's trials take a coarser mesh. The other methods are such single points on r²SCAN's deciding structures, on 24 k-points, scaled to their own volume of Cu: PBEsol (360 eV, lengths × 0.9964) and RPBE (360 eV, lengths × 1.0269). Lengths, charges and moments are r²SCAN's. A route is a chain of hops that carries Zr on without end, at least partly along the named direction, and its migration barrier is its highest point over that defect's lowest form. A guest and its vacancy or extra atom travel together, within about half the cell's width, so routes on which they part are left out. Each activation energy counts from the lowest state in its own cell, so where the boundary binds the mover it can have a higher one than the crystal and still carry more. An activation energy adds the cost of forming that defect from the lowest state of Zr in the same cell, with the host's atoms taken from or given to the perfect crystal.", "known_errors": "In random cases without a gap, a second search, twice as hard and on another potential, changed the easiest direction's value by 0.03 eV on average (2% of the mean value), and by over 0.1 eV in 4 of 32, and the other direction's by 0.02 eV on average (1% of the mean value), and by over 0.1 eV in 3 of 32. In tests, mostly of metals' grain boundaries, a new search in a cell of about twice the area changed the easiest direction's value by 0.15 eV on average (8% of the mean value), and by over 0.1 eV in 7 of 12, and the other direction's by 0.13 eV on average (6% of the mean value), and by over 0.1 eV in 3 of 11. One ordered boundary or interface at 0 K isn't a real one, which is more disordered and has many routes.", "lab_check": "This sort missed its lab check, of activation energies in metals. Differences between guests in one metal were off by 0.41 eV, or 148% of their measured size. Differences between metals' self-diffusion were off by 0.50 eV, or 54% of their measured size. Most guests' measurements are of the triple product, which includes segregation, and were compared with the route's top over the guest in the perfect crystal. The median of three of our higher-energy boundaries stood for a polycrystal. Each was taken in its easiest direction, though a real polycrystal needs the harder ones too.", "clean_boundary": {"method": "r²SCAN", "crystal": "fcc", "sigma": 27, "disorientation_deg": 31.59, "energy_J_m2": 0.767, "excess_volume_A": 0.1, "work_of_separation_J_m2": 3.08, "roomiest_hole_radius_A": 1.9, "roomiest_hole_radius_in_the_bulk_A": 1.79, "repeat_in_coincidence_cells": 2, "found_by": "A search of 4,129 trials on interatomic potentials, ranked by the learned PET-MAD, varied the grains' slide, the boundary's number of atoms and its repeat, at the crystal's composition. r²SCAN relaxed the lowest candidates, and this is the lowest of those that ended soundly, or the simplest that ties with it. Another form lies within 3% of its energy."}, "doubts": ["Some of these results are doubtful; see the notes after them."], "in_the_perfect_crystal": [{"defect": "Zr on a site", "searched": {"PET-MAD": {"starts": 5, "forms": 1}, "r²SCAN": {"forms": 1}}, "forms": [{"form": "A", "Zr": {"neighbours_A": {"Cu": [2.63, 2.63, 2.63, 2.63, 2.63, 2.63, 2.63, 2.63, 2.63, 2.63, 2.64, 2.64]}, "next_atom_beyond_those_A": 3.56, "Voronoi_volume_A3": 12.9, "from_the_nearest_Cu_site_A": 0.0, "Bader_charge_e": 1.51}, "over_the_lowest_form_eV": {"r²SCAN": 0.0}}], "lowest_form_over_the_lowest_state_of_Zr_here_eV": {"r²SCAN": 0.0, "PBEsol": 0.0, "RPBE": 0.0}}, {"defect": "Zr in place of Cu, with one Cu vacancy", "searched": {"PET-MAD": {"starts": 20, "forms": 6, "paths": 9}, "r²SCAN": {"forms": 2, "paths": 2}}, "forms": [{"form": "A", "Zr": {"neighbours_A": {"Cu": [2.57, 2.57, 2.57, 2.57, 2.64, 2.64, 2.74, 2.74, 2.74, 2.74, 2.83]}, "next_atom_beyond_those_A": 3.25, "Voronoi_volume_A3": 14.6, "from_the_nearest_Cu_site_A": 0.35, "Bader_charge_e": 1.55}, "emptiest_Cu_site_before_it_was_emptied": {"neighbours_A": {"Cu": [2.53, 2.53, 2.53, 2.53, 2.53, 2.53, 2.53, 2.53, 2.53, 2.53, 2.53, 2.53]}, "next_atom_beyond_those_A": 3.58, "Voronoi_volume_A3": 11.4}, "nearest_atom_to_that_site_now_A": 2.18, "Zr_to_that_A": 2.18, "over_the_lowest_form_eV": {"r²SCAN": 0.0}}, {"form": "B", "Zr": {"neighbours_A": {"Cu": [2.62, 2.63, 2.63, 2.63, 2.63, 2.63, 2.63, 2.64, 2.64, 2.64, 2.65, 2.65]}, "next_atom_beyond_those_A": 3.54, "Voronoi_volume_A3": 12.9, "from_the_nearest_Cu_site_A": 0.03, "Bader_charge_e": 1.51}, "emptiest_Cu_site_before_it_was_emptied": {"neighbours_A": {"Cu": [2.53, 2.53, 2.53, 2.53, 2.53, 2.53, 2.53, 2.53, 2.53, 2.53, 2.53, 2.53]}, "next_atom_beyond_those_A": 3.58, "Voronoi_volume_A3": 11.4}, "nearest_atom_to_that_site_now_A": 2.42, "Zr_to_that_A": 4.36, "over_the_lowest_form_eV": {"r²SCAN": 0.24}}], "lowest_form_over_the_lowest_state_of_Zr_here_eV": {"r²SCAN": 0.86, "PBEsol": 0.96, "RPBE": 0.81}, "main_hops": [{"hop": 1, "between_forms": ["A", "A"], "atoms_that_move_A": [["Zr", 1.84]], "Zr_at_the_top": {"neighbours_A": {"Cu": [2.49, 2.49, 2.5, 2.5, 2.8, 2.81, 2.81, 2.81]}, "next_atom_beyond_those_A": 3.27, "Voronoi_volume_A3": 15.7, "Bader_charge_e": 1.59}, "top_over_its_two_ends_eV": {"r²SCAN": [0.28, 0.28]}, "top_over_the_lowest_form_eV": {"r²SCAN": 0.28}}, {"hop": 2, "between_forms": ["A", "B"], "atoms_that_move_A": [["Cu", 2.4]], "Cu_at_the_top": {"neighbours_A": {"Cu": [2.33, 2.34, 2.35, 2.35]}, "next_atom_beyond_those_A": 2.7, "Voronoi_volume_A3": 14.4, "Bader_charge_e": -0.0}, "top_over_its_two_ends_eV": {"r²SCAN": [0.7, 0.45]}, "top_over_the_lowest_form_eV": {"r²SCAN": 0.7}}], "lowest_route_in_any_direction": {"hops_in_a_repeat": 7, "repeat_A": 2.53, "highest_hop": 2, "migration_barrier_eV": {"r²SCAN": 0.7, "PBEsol": 0.71, "RPBE": 0.58}}}, {"defect": "Zr as an interstitial, or on a site beside an interstitial Cu atom", "not_calculated": "The learned potential put this defect's forms, and any routes that it found, over 1 eV above another's."}], "at_the_boundary": [{"defect": "Zr on a site", "searched": {"PET-MAD": {"starts": 29, "forms": 13}, "r²SCAN": {"forms": 1}}, "forms": [{"form": "A", "Zr": {"height_A": 2.93, "neighbours_A": {"Cu": [2.6, 2.6, 2.71, 2.72, 2.73, 2.76, 2.76, 2.77, 2.77, 2.78, 2.78, 2.79, 2.83]}, "next_atom_beyond_those_A": 3.61, "Voronoi_volume_A3": 14.1, "from_the_nearest_Cu_site_A": 0.08, "Bader_charge_e": 1.58}, "over_the_lowest_form_eV": {"r²SCAN": 0.0}}], "lowest_form_over_the_lowest_state_of_Zr_here_eV": {"r²SCAN": 0.0, "PBEsol": 0.0, "RPBE": 0.0}}, {"defect": "Zr in place of Cu, with one Cu vacancy", "searched": {"PET-MAD": {"starts": 292, "forms": 239, "paths": 285}, "r²SCAN": {"forms": 21, "paths": 14, "further_tops_looked_at": 6}}, "forms": [{"form": "A", "Zr": {"height_A": 2.92, "neighbours_A": {"Cu": [2.65, 2.69, 2.7, 2.71, 2.73, 2.79, 2.83, 2.86, 2.88, 2.93, 2.94, 2.94, 3.29, 3.35, 3.42]}, "next_atom_beyond_those_A": 3.94, "Voronoi_volume_A3": 16.7, "from_the_nearest_Cu_site_A": 0.44, "Bader_charge_e": 1.64}, "emptiest_Cu_site_before_it_was_emptied": {"height_A": 3.0, "neighbours_A": {"Cu": [2.53, 2.53, 2.59, 2.59, 2.62, 2.64, 2.64, 2.65, 2.65, 2.65, 2.65, 2.73, 2.86]}, "next_atom_beyond_those_A": 3.64, "Voronoi_volume_A3": 12.6}, "nearest_atom_to_that_site_now_A": 2.1, "Zr_to_that_A": 2.1, "over_the_lowest_form_eV": {"r²SCAN": 0.0}}, {"form": "B", "Zr": {"height_A": 3.16, "neighbours_A": {"Cu": [2.53, 2.62, 2.62, 2.79, 2.79, 2.81, 2.82, 2.87, 2.87, 2.93, 2.93, 3.09, 3.1]}, "next_atom_beyond_those_A": 3.37, "Voronoi_volume_A3": 15.7, "from_the_nearest_Cu_site_A": 1.2, "Bader_charge_e": 1.66}, "emptiest_Cu_site_before_it_was_emptied": {"height_A": 3.82, "neighbours_A": {"Cu": [2.41, 2.45, 2.46, 2.46, 2.47, 2.47, 2.47, 2.49, 2.49, 2.53, 2.53]}, "next_atom_beyond_those_A": 3.49, "Voronoi_volume_A3": 11.2}, "nearest_atom_to_that_site_now_A": 1.28, "Zr_to_that_A": 1.28, "host_atoms_well_off_their_sites": 2, "over_the_lowest_form_eV": {"r²SCAN": 0.01}}, {"form": "C", "Zr": {"height_A": 0.47, "neighbours_A": {"Cu": [2.61, 2.63, 2.63, 2.69, 2.69, 2.76, 2.76, 2.87, 2.87, 3.0, 3.01, 3.17, 3.18]}, "next_atom_beyond_those_A": 3.43, "Voronoi_volume_A3": 16.1, "from_the_nearest_Cu_site_A": 0.54, "Bader_charge_e": 1.62}, "emptiest_Cu_site_before_it_was_emptied": {"height_A": 1.4, "neighbours_A": {"Cu": [2.47, 2.47, 2.47, 2.48, 2.48, 2.48, 2.49, 2.49, 2.51, 2.53, 2.53]}, "next_atom_beyond_those_A": 3.36, "Voronoi_volume_A3": 11.5}, "nearest_atom_to_that_site_now_A": 1.99, "Zr_to_that_A": 1.99, "over_the_lowest_form_eV": {"r²SCAN": 0.09}}, {"form": "D", "Zr": {"height_A": 2.79, "neighbours_A": {"Cu": [2.58, 2.65, 2.65, 2.69, 2.74, 2.75, 2.76, 2.81, 2.81, 2.87, 2.89, 2.92]}, "next_atom_beyond_those_A": 3.31, "Voronoi_volume_A3": 15.4, "from_the_nearest_Cu_site_A": 0.29, "Bader_charge_e": 1.59}, "emptiest_Cu_site_before_it_was_emptied": {"height_A": 1.01, "neighbours_A": {"Cu": [2.5, 2.5, 2.51, 2.52, 2.52, 2.53, 2.53, 2.57, 2.64, 2.64, 2.7, 2.7]}, "next_atom_beyond_those_A": 3.38, "Voronoi_volume_A3": 12.0}, "nearest_atom_to_that_site_now_A": 2.38, "Zr_to_that_A": 2.38, "over_the_lowest_form_eV": {"r²SCAN": 0.22}}, {"form": "E", "Zr": {"height_A": 2.89, "neighbours_A": {"Cu": [2.6, 2.6, 2.69, 2.73, 2.73, 2.77, 2.78, 2.78, 2.78, 2.79, 2.8, 2.8, 2.8]}, "next_atom_beyond_those_A": 3.56, "Voronoi_volume_A3": 14.2, "from_the_nearest_Cu_site_A": 0.11, "Bader_charge_e": 1.59}, "emptiest_Cu_site_before_it_was_emptied": {"height_A": 1.01, "neighbours_A": {"Cu": [2.5, 2.5, 2.51, 2.52, 2.52, 2.53, 2.53, 2.57, 2.64, 2.64, 2.7, 2.7]}, "next_atom_beyond_those_A": 3.38, "Voronoi_volume_A3": 12.0}, "nearest_atom_to_that_site_now_A": 2.36, "Zr_to_that_A": 4.41, "over_the_lowest_form_eV": {"r²SCAN": 0.23}}, {"form": "F", "Zr": {"height_A": 2.05, "neighbours_A": {"Cu": [2.61, 2.61, 2.63, 2.63, 2.65, 2.65, 2.75, 2.76, 2.83, 2.96, 2.97, 3.03, 3.04]}, "next_atom_beyond_those_A": 3.67, "Voronoi_volume_A3": 15.1, "from_the_nearest_Cu_site_A": 0.52, "Bader_charge_e": 1.58}, "emptiest_Cu_site_before_it_was_emptied": {"height_A": 3.09, "neighbours_A": {"Cu": [2.41, 2.48, 2.48, 2.48, 2.49, 2.49, 2.49, 2.52, 2.52, 2.53, 2.53]}, "next_atom_beyond_those_A": 3.35, "Voronoi_volume_A3": 11.5}, "nearest_atom_to_that_site_now_A": 2.02, "Zr_to_that_A": 2.02, "over_the_lowest_form_eV": {"r²SCAN": 0.43}}, {"form": "G", "Zr": {"height_A": 2.99, "neighbours_A": {"Cu": [2.55, 2.57, 2.6, 2.6, 2.63, 2.64, 2.64, 2.64, 2.64, 2.68, 2.69]}, "next_atom_beyond_those_A": 3.4, "Voronoi_volume_A3": 13.4, "from_the_nearest_Cu_site_A": 0.1, "Bader_charge_e": 1.54}, "emptiest_Cu_site_before_it_was_emptied": {"height_A": 0.72, "neighbours_A": {"Cu": [2.41, 2.41, 2.43, 2.43, 2.53, 2.53, 2.53, 2.53, 2.56, 2.56, 2.57, 2.86]}, "next_atom_beyond_those_A": 3.36, "Voronoi_volume_A3": 11.3}, "nearest_atom_to_that_site_now_A": 2.16, "Zr_to_that_A": 3.98, "over_the_lowest_form_eV": {"r²SCAN": 1.08}}, {"form": "H", "Zr": {"height_A": 3.03, "neighbours_A": {"Cu": [2.56, 2.59, 2.6, 2.6, 2.61, 2.61, 2.62, 2.62, 2.67, 2.68, 2.7]}, "next_atom_beyond_those_A": 3.31, "Voronoi_volume_A3": 13.3, "from_the_nearest_Cu_site_A": 0.07, "Bader_charge_e": 1.53}, "emptiest_Cu_site_before_it_was_emptied": {"height_A": 0.28, "neighbours_A": {"Cu": [2.45, 2.45, 2.49, 2.49, 2.52, 2.52, 2.53, 2.53, 2.53, 2.53, 2.64, 2.86]}, "next_atom_beyond_those_A": 3.22, "Voronoi_volume_A3": 11.5}, "nearest_atom_to_that_site_now_A": 2.19, "Zr_to_that_A": 4.54, "over_the_lowest_form_eV": {"r²SCAN": 1.19}}], "lowest_form_over_the_lowest_state_of_Zr_here_eV": {"r²SCAN": 0.8, "PBEsol": 0.91, "RPBE": 0.72}, "main_hops": [{"hop": 1, "between_forms": ["A", "A"], "atoms_that_move_A": [["Zr", 1.67]], "Zr_at_the_top": {"height_A": 2.85, "neighbours_A": {"Cu": [2.57, 2.61, 2.65, 2.67, 2.88, 2.89, 2.96, 2.97, 2.98, 3.0, 3.22]}, "next_atom_beyond_those_A": 3.26, "Voronoi_volume_A3": 17.4, "Bader_charge_e": 1.66}, "top_over_its_two_ends_eV": {"r²SCAN": [0.16, 0.16]}, "top_over_the_lowest_form_eV": {"r²SCAN": 0.16}}, {"hop": 2, "between_forms": ["D", "one that isn't listed"], "atoms_that_move_A": [["Cu", 2.2]], "Cu_at_the_top": {"height_A": 0.48, "neighbours_A": {"Cu": [2.41, 2.42, 2.42, 2.42, 2.62, 2.63, 2.72, 2.83, 2.9, 2.92]}, "next_atom_beyond_those_A": 3.18, "Voronoi_volume_A3": 14.3, "Bader_charge_e": 0.05}, "top_over_the_lowest_form_eV": {"r²SCAN": 0.46}}, {"hop": 3, "between_forms": ["D", "E"], "atoms_that_move_A": [["Cu", 2.4]], "Cu_at_the_top": {"height_A": 0.8, "neighbours_A": {"Cu": [2.33, 2.34, 2.5, 2.52, 2.53, 2.53, 2.54, 2.63]}, "next_atom_beyond_those_A": 3.25, "Voronoi_volume_A3": 14.3, "Bader_charge_e": -0.02}, "top_over_its_two_ends_eV": {"r²SCAN": [0.26, 0.25]}, "top_over_the_lowest_form_eV": {"r²SCAN": 0.48}}, {"hop": 4, "between_forms": ["H", "F"], "atoms_that_move_A": [["Cu", 2.21], ["Zr", 1.97]], "Zr_at_the_top": {"height_A": 2.46, "neighbours_A": {"Cu": [2.6, 2.63, 2.63, 2.64, 2.67, 2.67, 2.72, 2.8, 2.88, 2.96, 3.04, 3.06, 3.13]}, "next_atom_beyond_those_A": 3.27, "Voronoi_volume_A3": 14.8, "Bader_charge_e": 1.58}, "top_over_its_two_ends_eV": {"r²SCAN": [0.19, 0.95]}, "top_over_the_lowest_form_eV": {"r²SCAN": 1.38}}, {"hop": 5, "between_forms": ["G", "H"], "atoms_that_move_A": [["Cu", 2.32]], "Cu_at_the_top": {"height_A": 0.13, "neighbours_A": {"Cu": [2.35, 2.38, 2.39, 2.39, 2.47, 2.61, 2.66, 2.76, 2.77]}, "next_atom_beyond_those_A": 3.21, "Voronoi_volume_A3": 13.6, "Bader_charge_e": 0.05}, "top_over_its_two_ends_eV": {"r²SCAN": [0.41, 0.3]}, "top_over_the_lowest_form_eV": {"r²SCAN": 1.49}}], "lowest_route_along_[1-10]": {"hops_in_a_repeat": 8, "repeat_A": {"[1-10]": 2.53, "[55-2]": 0.0}, "highest_hop": 3, "migration_barrier_eV": {"r²SCAN": 0.48, "PBEsol": 0.5, "RPBE": 0.42}}, "lowest_route_along_[55-2]": {"hops_in_a_repeat": 36, "repeat_A": {"[1-10]": 0.0, "[55-2]": 13.14}, "highest_hop": 5, "migration_barrier_eV": {"r²SCAN": 1.49, "PBEsol": 1.47, "RPBE": 1.22}}}, {"defect": "Zr as an interstitial, or on a site beside an interstitial Cu atom", "searched": {"PET-MAD": {"starts": 188, "forms": 76, "paths": 347}, "r²SCAN": {"forms": 19, "paths": 9, "further_tops_looked_at": 5}}, "forms": [{"form": "A", "Zr": {"height_A": 0.94, "neighbours_A": {"Cu": [2.58, 2.63, 2.65, 2.65, 2.67, 2.68, 2.71, 2.72, 2.97, 2.98, 3.0, 3.05, 3.17]}, "next_atom_beyond_those_A": 3.4, "Voronoi_volume_A3": 15.0, "from_the_nearest_Cu_site_A": 0.11, "Bader_charge_e": 1.6}, "Cu_atom_farthest_off_a_site": {"height_A": 0.22, "neighbours_A": {"Cu": [2.22, 2.23, 2.31, 2.33, 2.33, 2.42, 2.49, 2.58, 2.77, 2.78]}, "next_atom_beyond_those_A": 3.4, "Voronoi_volume_A3": 10.9, "from_the_nearest_Cu_site_A": 1.36}, "Zr_to_that_A": 3.61, "host_atoms_well_off_their_sites": 4, "over_the_lowest_form_eV": {"r²SCAN": 0.0}}, {"form": "B", "Zr": {"height_A": 2.76, "neighbours_A": {"Cu": [2.61, 2.62, 2.66, 2.73, 2.73, 2.74, 2.75, 2.77, 2.79, 2.94, 3.03, 3.04, 3.2]}, "next_atom_beyond_those_A": 3.34, "Voronoi_volume_A3": 15.3, "from_the_nearest_Cu_site_A": 0.28, "Bader_charge_e": 1.61}, "Cu_atom_farthest_off_a_site": {"height_A": 0.28, "neighbours_A": {"Cu": [2.24, 2.3, 2.35, 2.36, 2.4, 2.45, 2.51, 2.54, 2.66, 2.83, 2.87]}, "next_atom_beyond_those_A": 3.18, "Voronoi_volume_A3": 11.0, "from_the_nearest_Cu_site_A": 1.34}, "Zr_to_that_A": 4.28, "host_atoms_well_off_their_sites": 8, "over_the_lowest_form_eV": {"r²SCAN": 0.03}}, {"form": "C", "Zr": {"height_A": 0.81, "neighbours_A": {"Cu": [2.63, 2.7, 2.7, 2.71, 2.71, 2.73, 2.74, 2.74, 2.85, 2.98, 2.99, 3.03, 3.06, 3.15, 3.22]}, "next_atom_beyond_those_A": 3.45, "Voronoi_volume_A3": 15.1, "from_the_nearest_Cu_site_A": 0.21, "Bader_charge_e": 1.61}, "Cu_atom_farthest_off_a_site": {"height_A": 1.67, "neighbours_A": {"Cu": [2.39, 2.42, 2.49, 2.51, 2.52, 2.53, 2.55, 2.56, 2.57, 2.67], "Zr": [2.85]}, "next_atom_beyond_those_A": 3.43, "Voronoi_volume_A3": 12.2, "from_the_nearest_Cu_site_A": 1.26}, "Zr_to_that_A": 2.85, "host_atoms_well_off_their_sites": 6, "over_the_lowest_form_eV": {"r²SCAN": 0.09}}, {"form": "D", "Zr": {"height_A": 1.02, "neighbours_A": {"Cu": [2.6, 2.61, 2.63, 2.66, 2.7, 2.71, 2.73, 2.75, 2.83, 2.83, 2.87, 2.88, 2.93]}, "next_atom_beyond_those_A": 3.4, "Voronoi_volume_A3": 14.2, "from_the_nearest_Cu_site_A": 0.09, "Bader_charge_e": 1.59}, "Cu_atom_farthest_off_a_site": {"height_A": 0.14, "neighbours_A": {"Cu": [2.23, 2.25, 2.26, 2.32, 2.35, 2.35, 2.38, 2.61, 2.67]}, "next_atom_beyond_those_A": 3.01, "Voronoi_volume_A3": 10.6, "from_the_nearest_Cu_site_A": 1.41}, "Zr_to_that_A": 6.27, "host_atoms_well_off_their_sites": 4, "over_the_lowest_form_eV": {"r²SCAN": 0.1}}, {"form": "E", "Zr": {"height_A": 1.24, "neighbours_A": {"Cu": [2.59, 2.66, 2.66, 2.68, 2.7, 2.7, 2.71, 2.72, 2.74, 2.76, 2.76, 2.82, 3.11]}, "next_atom_beyond_those_A": 3.52, "Voronoi_volume_A3": 14.3, "from_the_nearest_Cu_site_A": 0.64, "Bader_charge_e": 1.6}, "Cu_atom_farthest_off_a_site": {"height_A": 0.27, "neighbours_A": {"Cu": [2.21, 2.28, 2.32, 2.37, 2.51, 2.53, 2.55, 2.61], "Zr": [2.68]}, "next_atom_beyond_those_A": 2.86, "Voronoi_volume_A3": 11.7, "from_the_nearest_Cu_site_A": 1.26}, "Zr_to_that_A": 2.68, "host_atoms_well_off_their_sites": 8, "over_the_lowest_form_eV": {"r²SCAN": 0.26}}, {"form": "F", "Zr": {"height_A": 1.1, "neighbours_A": {"Cu": [2.53, 2.56, 2.62, 2.64, 2.64, 2.86, 2.86, 2.95, 2.95, 2.96]}, "next_atom_beyond_those_A": 3.19, "Voronoi_volume_A3": 15.7, "from_the_nearest_Cu_site_A": 1.29, "Bader_charge_e": 1.63}, "Cu_atom_farthest_off_a_site": {"height_A": 0.35, "neighbours_A": {"Cu": [2.27, 2.31, 2.39, 2.42, 2.45, 2.5, 2.51, 2.56, 2.69], "Zr": [2.64]}, "next_atom_beyond_those_A": 3.14, "Voronoi_volume_A3": 11.5, "from_the_nearest_Cu_site_A": 1.41}, "Zr_to_that_A": 2.64, "host_atoms_well_off_their_sites": 3, "over_the_lowest_form_eV": {"r²SCAN": 0.33}}, {"form": "G", "Zr": {"height_A": 2.37, "neighbours_A": {"Cu": [2.42, 2.63, 2.63, 2.78, 2.78, 2.85, 2.85, 2.85, 2.87, 2.99, 3.0, 3.08, 3.09]}, "next_atom_beyond_those_A": 3.19, "Voronoi_volume_A3": 15.7, "from_the_nearest_Cu_site_A": 1.1, "Bader_charge_e": 1.66}, "Cu_atom_farthest_off_a_site": {"height_A": 0.12, "neighbours_A": {"Cu": [2.31, 2.31, 2.33, 2.34, 2.39, 2.42, 2.44, 2.55, 2.66], "Zr": [2.78]}, "next_atom_beyond_those_A": 3.2, "Voronoi_volume_A3": 11.2, "from_the_nearest_Cu_site_A": 1.34}, "Zr_to_that_A": 2.78, "host_atoms_well_off_their_sites": 8, "over_the_lowest_form_eV": {"r²SCAN": 0.95}}], "lowest_form_over_the_lowest_state_of_Zr_here_eV": {"r²SCAN": 1.35, "PBEsol": 1.44, "RPBE": 1.21}, "main_hops": [{"hop": 1, "between_forms": ["A", "F"], "atoms_that_move_A": [["Cu", 2.32], ["Cu", 1.91], ["Zr", 1.3]], "Zr_at_the_top": {"height_A": 1.06, "neighbours_A": {"Cu": [2.61, 2.62, 2.64, 2.65, 2.67, 2.72, 2.73, 2.73, 2.76, 2.9, 2.98, 2.99, 3.05, 3.08]}, "next_atom_beyond_those_A": 3.41, "Voronoi_volume_A3": 14.4, "Bader_charge_e": 1.58}, "top": "A saddle that converged only to 0.04 eV/Å.", "top_over_its_two_ends_eV": {"r²SCAN": [0.59, 0.26]}, "top_over_the_lowest_form_eV": {"r²SCAN": 0.59}}, {"hop": 2, "between_forms": ["one that isn't listed", "D"], "atoms_that_move_A": [["Cu", 2.48]], "Cu_at_the_top": {"height_A": 0.26, "neighbours_A": {"Cu": [2.15, 2.22, 2.23, 2.41, 2.41]}, "next_atom_beyond_those_A": 2.8, "Voronoi_volume_A3": 11.8, "Bader_charge_e": 0.02}, "top_over_the_lowest_form_eV": {"r²SCAN": 0.69}}, {"hop": 3, "between_forms": ["D", "D"], "atoms_that_move_A": [["Cu", 2.7]], "Cu_at_the_top": {"height_A": 0.26, "neighbours_A": {"Cu": [2.15, 2.22, 2.23, 2.4, 2.4]}, "next_atom_beyond_those_A": 2.84, "Voronoi_volume_A3": 11.8, "Bader_charge_e": 0.02}, "top_over_its_two_ends_eV": {"r²SCAN": [0.64, 0.64]}, "top_over_the_lowest_form_eV": {"r²SCAN": 0.75}}, {"hop": 4, "between_forms": ["G", "E"], "atoms_that_move_A": [["Cu", 2.49], ["Cu", 2.2], ["Zr", 1.19], ["Cu", 0.8]], "Zr_at_the_top": {"height_A": 1.62, "neighbours_A": {"Cu": [2.52, 2.6, 2.6, 2.6, 2.61, 2.64, 2.71, 2.77, 2.81, 2.93, 2.95, 3.0, 3.06, 3.19]}, "next_atom_beyond_those_A": 3.58, "Voronoi_volume_A3": 14.3, "Bader_charge_e": 1.58}, "top_over_its_two_ends_eV": {"r²SCAN": [0.97, 1.67]}, "top_over_the_lowest_form_eV": {"r²SCAN": 1.92}}], "lowest_route_along_[1-10]": {"hops_in_a_repeat": 7, "repeat_A": {"[1-10]": 2.53, "[55-2]": 0.0}, "highest_hop": 3}, "lowest_route_along_[55-2]": {"hops_in_a_repeat": 30, "repeat_A": {"[1-10]": 2.53, "[55-2]": 13.14}, "highest_hop": 4, "migration_barrier_eV": {"r²SCAN": 1.92, "PBEsol": 2.0, "RPBE": 1.63}}}], "result": {"in the perfect crystal": {"carried_in_r²SCAN_by": "Zr in place of Cu, with one Cu vacancy", "activation_energy_eV": {"r²SCAN": 1.56, "PBEsol": 1.67, "RPBE": 1.38}}, "along [1-10]": {"carried_in_r²SCAN_by": "Zr in place of Cu, with one Cu vacancy", "activation_energy_eV": {"r²SCAN": 1.28, "PBEsol": 1.42, "RPBE": 1.14}}, "along [55-2]": {"carried_in_r²SCAN_by": "Zr in place of Cu, with one Cu vacancy", "activation_energy_eV": {"r²SCAN": 2.29, "PBEsol": 2.39, "RPBE": 1.94}}, "segregation_energy_eV_negative_if_bound": {"r²SCAN": -0.92, "PBEsol": -0.91, "RPBE": -0.73}, "easiest_top_over_the_lowest_state_in_the_perfect_crystal_eV": {"r²SCAN": 0.36, "PBEsol": 0.51, "RPBE": 0.41}, "easiest_direction_less_the_perfect_crystal_eV": {"r²SCAN": -0.27, "PBEsol": -0.26, "RPBE": -0.25}, "agreement": "The methods agree on the sign. In r²SCAN, PBEsol and RPBE the activation energy is lower along the boundary. They span 0.02 eV, or 7% of the largest.", "with_the_segregation_energy_counted": {"about": "That difference plus the segregation energy is the change in the activation energy of the flux of Zr, while it's dilute and in equilibrium with the perfect crystal. A strongly bound one soon fills its sites, and then gains less.", "easiest_direction_less_the_perfect_crystal_eV": {"r²SCAN": -1.19, "PBEsol": -1.16, "RPBE": -0.97}, "agreement": "The methods agree on the sign. In r²SCAN, PBEsol and RPBE that flux has a lower activation energy along the boundary. They span 0.22 eV, or 18% of the largest."}, "log10_rates": {"about": "The common logarithm of (kT/h) exp(−E/kT), per second, with that activation energy as E. The prefactor is assumed, and entropies and correlation are left out, so it may be off by a few powers of ten.", "at_100_C": {"easiest direction": {"r²SCAN": -4.4, "PBEsol": -6.3, "RPBE": -2.5, "spread": 3.8}, "perfect crystal": {"r²SCAN": -8.2, "PBEsol": -9.7, "RPBE": -5.7, "spread": 4.0}}, "at_400_C": {"easiest direction": {"r²SCAN": 3.6, "PBEsol": 2.5, "RPBE": 4.6, "spread": 2.1}, "perfect crystal": {"r²SCAN": 1.5, "PBEsol": 0.6, "RPBE": 2.8, "spread": 2.2}}}}, "structures": {"of": "Zr in place of Cu, with one Cu vacancy, at the boundary, relaxed in r²SCAN", "cell_A": [[7.5851, 0.0, 0.0], [0.0, 13.1378, 0.0], [0.0, 0.0, 24.9664]], "boundary_at_z_A": 12.48, "symbols": "Cu Cu Cu Cu Cu Cu Cu Cu Cu Cu Cu Cu Cu Cu Cu Cu Cu Cu Cu Cu Cu Cu Cu Cu Cu Cu Cu Cu Cu Cu Cu Cu Cu Cu Cu Cu Cu Cu Cu Cu Cu Cu Cu Cu Cu Cu Cu Cu Cu Cu Cu Cu Cu Cu Cu Cu Cu Cu Cu Cu Cu Cu Cu Cu Cu Cu Cu Cu Cu Cu Cu Cu Cu Cu Cu Cu Cu Cu Cu Cu Cu Cu Cu Cu Cu Cu Cu Cu Cu Cu Cu Cu Cu Cu Cu Cu Cu Cu Cu Cu Cu Cu Cu Cu Cu Cu Cu Cu Cu Cu Cu Cu Cu Cu Cu Cu Cu Cu Cu Cu Cu Cu Cu Cu Cu Cu Cu Cu Cu Cu Cu Cu Cu Cu Cu Cu Cu Cu Cu Cu Cu Cu Cu Cu Cu Cu Cu Cu Cu Cu Cu Cu Cu Cu Cu Cu Cu Cu Cu Cu Cu Cu Cu Cu Cu Cu Cu Cu Cu Cu Cu Cu Cu Cu Cu Cu Cu Cu Cu Cu Cu Cu Cu Cu Cu Cu Cu Cu Cu Cu Cu Cu Cu Cu Cu Cu Cu Cu Cu Cu Cu Cu Cu Cu Cu Cu Cu Cu Cu Cu Cu Cu Cu Cu Zr", "lowest_form_A": [[0.0, 7.56, 0.28], [1.26, 2.94, 0.72], [0.0, 10.71, 0.96], [1.26, 5.5, 1.0], [1.26, 12.79, 1.4], [1.26, 6.22, 23.57], [1.26, 12.07, 23.96], [0.0, 4.14, 24.01], [1.26, 9.51, 24.25], [0.0, 0.99, 24.68], [2.53, 7.56, 0.28], [3.79, 2.94, 0.72], [2.53, 10.71, 0.96], [3.79, 5.5, 1.0], [3.79, 12.79, 1.4], [3.79, 6.22, 23.57], [3.79, 12.07, 23.96], [2.53, 4.14, 24.01], [3.79, 9.51, 24.25], [2.53, 0.99, 24.68], [5.06, 7.56, 0.28], [6.32, 2.94, 0.72], [5.06, 10.71, 0.96], [6.32, 5.5, 1.0], [6.32, 12.79, 1.4], [6.32, 6.22, 23.57], [6.32, 12.07, 23.96], [5.06, 4.14, 24.01], [6.32, 9.51, 24.25], [5.06, 0.99, 24.68], [1.26, 8.71, 2.04], [0.01, 1.58, 2.28], [-0.0, 4.09, 2.63], [-0.01, 6.68, 3.01], [1.26, 10.96, 3.08], [1.27, 0.12, 3.81], [-0.01, 9.13, 4.18], [1.26, 2.53, 4.22], [1.26, 4.98, 4.59], [-0.01, 11.59, 5.13], [1.25, 7.34, 5.25], [-0.01, 0.88, 5.79], [1.26, 9.85, 6.26], [-0.02, 3.29, 6.2], [-0.02, 5.67, 6.66], [1.29, 12.33, 7.1], [-0.02, 8.07, 7.34], [1.29, 1.66, 7.74], [1.25, 4.04, 8.21], [0.01, 10.51, 8.36], [1.25, 6.42, 8.66], [1.25, 8.66, 9.45], [0.01, 2.53, 9.84], [-0.03, 4.98, 10.17], [1.27, 10.72, 10.67], [1.25, 6.82, 11.12], [1.27, 1.27, 11.7], [-0.04, 8.84, 11.64], [1.24, 3.7, 11.78], [0.0, 12.2, 12.26], [-0.04, 5.55, 12.81], [1.24, 10.19, 13.21], [-0.03, 2.57, 13.53], [1.25, 7.59, 13.56], [1.24, 0.44, 13.96], [1.24, 4.52, 14.63], [-0.03, 11.59, 14.78], [-0.02, 9.09, 15.12], [-0.02, 6.52, 15.56], [1.24, 2.22, 15.64], [1.24, 13.04, 16.33], [-0.02, 4.03, 16.73], [1.25, 10.63, 16.72], [1.25, 8.21, 17.1], [-0.02, 1.53, 17.68], [1.25, 5.85, 17.75], [-0.02, 12.26, 18.31], [1.25, 3.29, 18.77], [-0.01, 9.88, 18.73], [-0.0, 7.5, 19.17], [1.25, 0.77, 19.75], [-0.0, 5.07, 19.81], [1.26, 11.55, 20.38], [1.26, 9.12, 20.74], [-0.01, 2.57, 20.82], [1.27, 6.71, 21.15], [1.26, 4.41, 21.88], [-0.01, 0.11, 21.98], [-0.0, 10.66, 22.34], [0.0, 8.16, 22.68], [1.26, 2.15, 22.94], [3.79, 8.71, 2.04], [2.53, 1.59, 2.28], [2.53, 4.09, 2.63], [2.52, 6.68, 3.01], [3.8, 10.96, 3.07], [3.81, 0.12, 3.8], [2.53, 9.14, 4.19], [3.8, 2.53, 4.22], [3.79, 4.99, 4.59], [2.55, 11.59, 5.11], [3.78, 7.34, 5.26], [2.56, 0.89, 5.78], [3.78, 9.87, 6.3], [2.54, 3.3, 6.19], [2.52, 5.67, 6.66], [3.79, 12.34, 7.24], [2.51, 8.09, 7.35], [3.8, 1.56, 7.86], [3.77, 3.99, 8.22], [2.48, 10.6, 8.41], [3.77, 6.43, 8.66], [3.76, 8.72, 9.45], [2.48, 2.41, 9.82], [2.51, 4.94, 10.15], [3.77, 10.93, 10.55], [3.78, 6.83, 11.1], [3.78, 1.1, 11.49], [2.53, 8.83, 11.65], [3.76, 3.6, 11.73], [2.48, 12.23, 12.2], [2.52, 5.54, 12.81], [3.76, 10.24, 13.18], [2.51, 2.58, 13.54], [3.78, 7.59, 13.55], [3.76, 0.44, 13.88], [3.78, 4.51, 14.64], [2.5, 11.6, 14.76], [2.52, 9.09, 15.11], [2.51, 6.52, 15.56], [3.78, 2.21, 15.63], [3.77, 13.05, 16.3], [2.51, 4.03, 16.74], [3.78, 10.64, 16.72], [3.78, 8.22, 17.1], [2.51, 1.53, 17.68], [3.78, 5.85, 17.75], [2.51, 12.26, 18.31], [3.78, 3.29, 18.78], [2.52, 9.88, 18.73], [2.52, 7.5, 19.16], [3.78, 0.77, 19.76], [2.52, 5.07, 19.81], [3.78, 11.55, 20.37], [3.79, 9.12, 20.74], [2.52, 2.57, 20.82], [3.79, 6.71, 21.15], [3.79, 4.41, 21.88], [2.52, 0.11, 21.98], [2.53, 10.66, 22.34], [2.53, 8.16, 22.68], [3.79, 2.15, 22.94], [6.32, 8.71, 2.04], [5.06, 1.59, 2.28], [5.06, 4.09, 2.63], [5.05, 6.68, 3.01], [6.32, 10.96, 3.08], [6.33, 0.12, 3.81], [5.05, 9.14, 4.19], [6.32, 2.53, 4.22], [6.31, 4.98, 4.59], [5.06, 11.6, 5.15], [6.3, 7.34, 5.25], [5.07, 0.87, 5.81], [6.31, 9.85, 6.27], [5.05, 3.28, 6.22], [5.04, 5.66, 6.66], [6.33, 12.33, 7.25], [5.04, 8.09, 7.35], [6.33, 1.57, 7.88], [6.3, 4.02, 8.22], [5.04, 10.57, 8.39], [6.3, 6.43, 8.66], [6.3, 8.7, 9.45], [5.09, 12.98, 9.52], [5.04, 2.44, 9.82], [5.03, 4.93, 10.16], [6.32, 10.91, 10.55], [6.28, 6.84, 11.11], [6.31, 1.12, 11.51], [5.03, 8.9, 11.61], [6.3, 3.63, 11.75], [5.04, 12.21, 12.21], [5.03, 5.52, 12.8], [6.3, 10.21, 13.19], [5.03, 2.55, 13.5], [6.29, 7.6, 13.55], [6.3, 0.44, 13.9], [6.3, 4.51, 14.63], [5.03, 11.6, 14.75], [5.04, 9.1, 15.11], [5.04, 6.53, 15.57], [6.29, 2.22, 15.62], [6.3, 13.05, 16.31], [5.04, 4.02, 16.74], [6.3, 10.64, 16.72], [6.31, 8.22, 17.11], [5.04, 1.53, 17.68], [6.31, 5.85, 17.75], [5.04, 12.26, 18.31], [6.31, 3.29, 18.78], [5.04, 9.88, 18.73], [5.05, 7.5, 19.17], [6.31, 0.77, 19.76], [5.05, 5.08, 19.81], [6.31, 11.55, 20.37], [6.32, 9.12, 20.74], [5.05, 2.57, 20.82], [6.32, 6.71, 21.15], [6.32, 4.41, 21.88], [5.05, 0.11, 21.98], [5.05, 10.66, 22.34], [5.06, 8.16, 22.68], [6.32, 2.15, 22.95], [0.43, 12.99, 9.57]], "top_of_the_easiest_route_A": [[0.0, 7.56, 0.28], [1.26, 2.94, 0.72], [0.0, 10.71, 0.96], [1.26, 5.5, 1.0], [1.26, 12.79, 1.4], [1.26, 6.22, 23.57], [1.26, 12.07, 23.96], [0.0, 4.14, 24.01], [1.26, 9.51, 24.25], [0.0, 0.99, 24.68], [2.53, 7.56, 0.28], [3.79, 2.94, 0.72], [2.53, 10.71, 0.96], [3.79, 5.5, 1.0], [3.79, 12.79, 1.4], [3.79, 6.22, 23.57], [3.79, 12.07, 23.96], [2.53, 4.14, 24.01], [3.79, 9.51, 24.25], [2.53, 0.99, 24.68], [5.06, 7.56, 0.28], [6.32, 2.94, 0.72], [5.06, 10.71, 0.96], [6.32, 5.5, 1.0], [6.32, 12.79, 1.4], [6.32, 6.22, 23.57], [6.32, 12.07, 23.96], [5.06, 4.14, 24.01], [6.32, 9.51, 24.25], [5.06, 0.99, 24.68], [1.26, 8.71, 2.04], [0.01, 1.58, 2.28], [-0.0, 4.08, 2.63], [-0.01, 6.68, 3.02], [1.27, 10.95, 3.08], [1.28, 0.1, 3.8], [0.0, 9.12, 4.19], [1.26, 2.52, 4.22], [1.25, 4.97, 4.6], [0.02, 11.58, 5.15], [1.26, 7.33, 5.27], [0.0, 0.86, 5.78], [1.27, 9.84, 6.28], [-0.03, 3.27, 6.19], [-0.02, 5.66, 6.66], [1.31, 12.32, 7.21], [-0.01, 8.06, 7.37], [1.25, 1.61, 7.74], [1.22, 4.02, 8.18], [0.02, 10.5, 8.4], [1.25, 6.39, 8.68], [1.26, 8.64, 9.48], [-0.08, 2.53, 9.77], [-0.02, 4.94, 10.18], [1.27, 10.74, 10.65], [1.26, 6.79, 11.14], [-0.03, 8.8, 11.66], [1.22, 3.4, 11.65], [-0.04, 12.19, 12.31], [-0.01, 5.39, 12.76], [1.23, 10.14, 13.23], [-0.05, 2.71, 13.58], [1.25, 7.48, 13.58], [1.25, 0.56, 13.79], [1.23, 4.66, 14.74], [-0.03, 11.63, 14.74], [-0.02, 9.09, 15.12], [-0.02, 6.6, 15.66], [1.23, 2.28, 15.64], [1.24, 13.1, 16.25], [-0.02, 4.06, 16.8], [1.25, 10.69, 16.68], [1.25, 8.28, 17.14], [-0.02, 1.55, 17.68], [1.25, 5.89, 17.78], [-0.02, 12.29, 18.28], [1.25, 3.28, 18.81], [-0.01, 9.92, 18.72], [-0.01, 7.53, 19.19], [1.25, 0.78, 19.75], [-0.01, 5.09, 19.82], [1.26, 11.57, 20.36], [1.26, 9.14, 20.73], [-0.01, 2.56, 20.84], [1.26, 6.72, 21.16], [1.26, 4.42, 21.88], [-0.01, 0.12, 21.98], [-0.0, 10.67, 22.33], [0.0, 8.17, 22.68], [1.26, 2.16, 22.96], [3.79, 8.7, 2.04], [2.54, 1.58, 2.28], [2.52, 4.08, 2.63], [2.52, 6.68, 3.02], [3.8, 10.95, 3.07], [3.81, 0.1, 3.8], [2.53, 9.13, 4.19], [3.79, 2.52, 4.21], [3.78, 4.98, 4.59], [2.55, 11.58, 5.13], [3.78, 7.33, 5.27], [2.55, 0.86, 5.77], [3.8, 9.84, 6.3], [2.52, 3.28, 6.19], [2.51, 5.66, 6.66], [3.84, 12.29, 7.22], [2.52, 8.07, 7.37], [3.8, 1.52, 7.8], [3.76, 3.97, 8.2], [2.52, 10.54, 8.42], [3.77, 6.38, 8.68], [3.78, 8.65, 9.48], [2.82, 12.93, 9.49], [2.45, 2.4, 9.67], [2.5, 4.87, 10.17], [3.81, 10.84, 10.58], [3.76, 6.77, 11.13], [2.49, 1.21, 11.68], [2.53, 8.8, 11.68], [3.75, 3.39, 11.65], [2.49, 12.09, 12.23], [2.5, 5.35, 12.75], [3.78, 10.18, 13.2], [2.5, 2.78, 13.63], [3.77, 7.47, 13.57], [3.76, 0.56, 13.78], [3.77, 4.66, 14.74], [2.5, 11.65, 14.7], [2.51, 9.09, 15.11], [2.51, 6.61, 15.66], [3.77, 2.27, 15.64], [3.77, 13.09, 16.25], [2.51, 4.05, 16.8], [3.77, 10.69, 16.67], [3.78, 8.28, 17.14], [2.5, 1.55, 17.67], [3.78, 5.89, 17.78], [2.51, 12.29, 18.27], [3.78, 3.28, 18.81], [2.52, 9.93, 18.72], [2.52, 7.54, 19.18], [3.77, 0.78, 19.75], [2.52, 5.09, 19.81], [3.78, 11.57, 20.36], [3.79, 9.14, 20.74], [2.52, 2.57, 20.84], [3.79, 6.72, 21.16], [3.79, 4.42, 21.88], [2.52, 0.12, 21.98], [2.52, 10.67, 22.33], [2.53, 8.17, 22.68], [3.79, 2.16, 22.96], [6.32, 8.71, 2.04], [5.06, 1.58, 2.28], [5.05, 4.08, 2.63], [5.05, 6.68, 3.02], [6.33, 10.95, 3.08], [6.34, 0.1, 3.8], [5.06, 9.13, 4.19], [6.32, 2.52, 4.21], [6.31, 4.97, 4.59], [5.08, 11.58, 5.14], [6.31, 7.33, 5.27], [5.08, 0.85, 5.78], [6.32, 9.83, 6.28], [5.03, 3.26, 6.2], [5.03, 5.65, 6.66], [6.36, 12.3, 7.24], [5.05, 8.06, 7.38], [6.3, 1.55, 7.83], [6.27, 4.0, 8.19], [5.07, 10.51, 8.4], [6.29, 6.39, 8.68], [6.32, 8.65, 9.49], [5.21, 12.88, 9.48], [5.0, 2.31, 9.8], [5.01, 4.86, 10.16], [6.32, 10.84, 10.62], [6.28, 6.78, 11.14], [6.24, 1.14, 11.57], [5.03, 8.82, 11.65], [6.28, 3.54, 11.69], [5.03, 12.24, 12.2], [5.01, 5.38, 12.76], [6.29, 10.17, 13.21], [5.03, 2.72, 13.59], [6.3, 7.49, 13.57], [6.3, 0.53, 13.91], [6.3, 4.64, 14.72], [5.03, 11.66, 14.7], [5.03, 9.09, 15.11], [5.04, 6.61, 15.66], [6.29, 2.28, 15.66], [6.29, 13.08, 16.29], [5.04, 4.06, 16.8], [6.29, 10.68, 16.68], [6.31, 8.28, 17.14], [5.03, 1.54, 17.68], [6.31, 5.89, 17.79], [5.03, 12.29, 18.28], [6.31, 3.28, 18.81], [5.04, 9.92, 18.72], [5.05, 7.54, 19.19], [6.3, 0.78, 19.75], [5.05, 5.09, 19.82], [6.31, 11.57, 20.36], [6.32, 9.14, 20.73], [5.05, 2.56, 20.84], [6.32, 6.72, 21.16], [6.32, 4.42, 21.88], [5.05, 0.12, 21.98], [5.05, 10.67, 22.33], [5.06, 8.17, 22.68], [6.32, 2.16, 22.96], [0.26, 13.06, 9.71]]}, "notes_on_the_results": {"doubts": ["For Zr as an interstitial, or on a site beside an interstitial Cu atom, at the boundary: its highest hop along [55-2] moves 4 atoms at once, by 6.7 Å in all, in a cell only 7.6 Å wide, so its barrier may depend on that width."]}, "run_times": ["search for forms and paths on the learned potential PET-MAD, 20 runs (107 to 217 atoms): 1 to 4,413 s each on 8 vCPUs (AMD EPYC, AMD EPYC 9755).", "search for forms and paths on the learned potential PET-MAD, 2 runs (215 to 217 atoms): 6,196 to 15,087 s each on 16 vCPUs (AMD EPYC 9755).", "force constants on the learned potential PET-MAD, from which DFT's optimiser starts, 25 runs (215 to 217 atoms): 82 to 602 s each on 8 vCPUs (AMD EPYC 9755).", "r²SCAN relaxations of forms, paths and saddles in the DFT code, 28 runs (215 to 217 atoms): 12 to 334 s each on one H100.", "r²SCAN single point, with a search for lower electronic states, in the DFT code, 26 runs (108 to 217 atoms): 33 to 88 s each on one H100.", "PBEsol stresses of the perfect crystal, for its lattice, in the DFT code (1 atoms): 4 s on 16 vCPUs (AMD EPYC).", "PBEsol single point, with a search for lower electronic states, in the DFT code, 10 runs (215 to 217 atoms): 29 to 39 s each on one H100.", "RPBE stresses of the perfect crystal, for its lattice, in the DFT code (1 atoms): 5 s on 16 vCPUs (AMD EPYC).", "RPBE single point, with a search for lower electronic states, in the DFT code, 10 runs (215 to 217 atoms): 31 to 38 s each on one H100.", "r²SCAN single point, with a search for lower electronic states, in the DFT code (216 atoms): 52 s on one H200.", "PBEsol single point, with a search for lower electronic states, in the DFT code (216 atoms): 29 s on one H200.", "RPBE single point, with a search for lower electronic states, in the DFT code (216 atoms): 28 s on one H200.", "r²SCAN relaxations of forms, paths and saddles in the DFT code, 5 runs (107 to 108 atoms): 172 to 325 s each on 8 vCPUs (AMD EPYC 9755, Intel Xeon 6975P-C).", "PBEsol single point, with a search for lower electronic states, in the DFT code, 4 runs (107 to 108 atoms): 311 to 636 s each on 8 vCPUs (AMD EPYC, AMD EPYC 9755).", "RPBE single point, with a search for lower electronic states, in the DFT code, 4 runs (107 to 108 atoms): 339 to 738 s each on 8 vCPUs (AMD EPYC, AMD EPYC 9755).", "r²SCAN single point, with a search for lower electronic states, in the DFT code, 5 runs (107 to 108 atoms): 371 to 861 s each on 16 vCPUs (AMD EPYC, AMD EPYC 9755, Intel Xeon 6975P-C)."]}